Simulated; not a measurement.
{"series": "Ions by the loss of F from MH2F3, in the gas", "what_changes": "the central atom, M", "about": "These values are gathered from the members' own records, and the series may have further members that aren't given here. A pair of members is compared in the methods that have both. The methods disagree on it if two put it in opposite orders, each by more than any stated margin, and it's otherwise too close to tell if one is within that margin. Signs are counted likewise. A percentage is null where the mean size is within the margin. Agreement between methods doesn't show that they're right.", "quantities": [{"quantity": "the threshold at 0 K of dissociative attachment, with the electron on what is lost, in eV", "methods_and_checks": ["A threshold is the least energy that an electron has to bring for the parts at rest, with no barrier or resonance calculated, and a negative one means that the step gives out energy. Single points in PySCF, in a triple-zeta basis with diffuse functions (quadruple zeta for CCSD(T)), on ωB97X-D3(BJ) structures, with a shared spin–orbit shift and, unless the value is vertical, zero-point energy. A member may never have been made. Each ion has the lowest form that any start reached. Other isomers weren't searched for, and may lie lower. Thresholds of attachment aren't checked against measurements."], "members": [{"member": "e⁻ + TaH2F3 → TaH2F2 + F⁻", "ωB97M-V": 2.38, "PBE0-D3(BJ)": 2.46, "r²SCAN-D4": 2.65, "B2GP-PLYP-D3(BJ)": 2.45, "CCSD(T)": 2.42}, {"member": "e⁻ + MoH2F3 → MoH2F2 + F⁻", "note": "The singlet of MoH2F2 lies too close to its triplet to be sure of its spin.", "ωB97M-V": 0.98, "PBE0-D3(BJ)": 1.06, "r²SCAN-D4": 1.21, "B2GP-PLYP-D3(BJ)": 0.98, "CCSD(T)": 1.04}, {"member": "e⁻ + WH2F3 → WH2F2 + F⁻", "note": "The singlet of WH2F2 lies too close to its triplet to be sure of its spin.", "ωB97M-V": 1.37, "PBE0-D3(BJ)": 1.46, "r²SCAN-D4": 1.64, "B2GP-PLYP-D3(BJ)": 1.41, "CCSD(T)": 1.39}], "agreement": {"margin": 0.05, "all methods": {"on_each_member's_sign": {"agree": 3, "disagree": 0}, "on_each_pair's_order": {"agree": 3, "disagree": 0}}, "PBE0-D3(BJ) against ωB97M-V": {"on_each_member's_sign": {"agree": 3, "disagree": 0}, "on_each_pair's_order": {"agree": 3, "disagree": 0}, "mean_difference": 0.0833, "mean_absolute_difference_as_percent_of_the_mean_size": 5.3, "mean_absolute_difference_in_changes_between_members_as_percent_of_their_mean_size": 0.7}, "r²SCAN-D4 against ωB97M-V": {"on_each_member's_sign": {"agree": 3, "disagree": 0}, "on_each_pair's_order": {"agree": 3, "disagree": 0}, "mean_difference": 0.257, "mean_absolute_difference_as_percent_of_the_mean_size": 16.3, "mean_absolute_difference_in_changes_between_members_as_percent_of_their_mean_size": 2.9}, "B2GP-PLYP-D3(BJ) against ωB97M-V": {"on_each_member's_sign": {"agree": 3, "disagree": 0}, "on_each_pair's_order": {"agree": 3, "disagree": 0}, "mean_difference": 0.0367, "mean_absolute_difference_as_percent_of_the_mean_size": 2.3, "mean_absolute_difference_in_changes_between_members_as_percent_of_their_mean_size": 5.0}, "CCSD(T) against ωB97M-V": {"on_each_member's_sign": {"agree": 3, "disagree": 0}, "on_each_pair's_order": {"agree": 3, "disagree": 0}, "mean_difference": 0.04, "mean_absolute_difference_as_percent_of_the_mean_size": 2.5, "mean_absolute_difference_in_changes_between_members_as_percent_of_their_mean_size": 2.9}}}, {"quantity": "the threshold at 0 K of dissociative ionisation, in eV", "methods_and_checks": ["A threshold is the least energy that an electron has to bring for the parts at rest, with no barrier or resonance calculated, and a negative one means that the step gives out energy. Single points in PySCF, in a triple-zeta basis with diffuse functions (quadruple zeta for CCSD(T)), on ωB97X-D3(BJ) structures, with a shared spin–orbit shift and, unless the value is vertical, zero-point energy. A member may never have been made. Each ion has the lowest form that any start reached. Other isomers weren't searched for, and may lie lower. The check that follows covers only the members that are marked as within it. On 16 measured thresholds of dissociative ionisation (of halomethanes, three hydrides and three carbonyls), ωB97M-V is off by a mean of 0.25 eV (2.1%), which passes the limit of 3% that was set beforehand, as do its trends."], "members": [{"member": "e⁻ + TaH2F3 → TaH2F2⁺ + F + 2 e⁻", "ωB97M-V": 13.8, "PBE0-D3(BJ)": 13.73, "r²SCAN-D4": 13.93, "B2GP-PLYP-D3(BJ)": 13.82, "CCSD(T)": 13.83}, {"member": "e⁻ + MoH2F3 → MoH2F2⁺ (rearranged) + F + 2 e⁻", "note": "MoH2F2⁺ has 1 new H–H contact at a bonding distance (0.89 Å). So this value isn't comparable with an intact ion's.", "ωB97M-V": 13.19, "PBE0-D3(BJ)": 13.28, "r²SCAN-D4": 13.56, "B2GP-PLYP-D3(BJ)": 13.26, "CCSD(T)": 13.33}, {"member": "e⁻ + WH2F3 → WH2F2⁺ + F + 2 e⁻", "ωB97M-V": 13.02, "PBE0-D3(BJ)": 12.99, "r²SCAN-D4": 13.15, "B2GP-PLYP-D3(BJ)": 13.0, "CCSD(T)": 13.0}], "agreement": {"margin": 0.05, "all methods": {"on_each_member's_sign": {"agree": 3, "disagree": 0}, "on_each_pair's_order": {"agree": 3, "disagree": 0}}, "PBE0-D3(BJ) against ωB97M-V": {"on_each_member's_sign": {"agree": 3, "disagree": 0}, "on_each_pair's_order": {"agree": 3, "disagree": 0}, "mean_difference": -0.00333, "mean_absolute_difference_as_percent_of_the_mean_size": 0.5, "mean_absolute_difference_in_changes_between_members_as_percent_of_their_mean_size": 20.5}, "r²SCAN-D4 against ωB97M-V": {"on_each_member's_sign": {"agree": 3, "disagree": 0}, "on_each_pair's_order": {"agree": 3, "disagree": 0}, "mean_difference": 0.21, "mean_absolute_difference_as_percent_of_the_mean_size": 1.6, "mean_absolute_difference_in_changes_between_members_as_percent_of_their_mean_size": 30.8}, "B2GP-PLYP-D3(BJ) against ωB97M-V": {"on_each_member's_sign": {"agree": 3, "disagree": 0}, "on_each_pair's_order": {"agree": 3, "disagree": 0}, "mean_difference": 0.0233, "mean_absolute_difference_as_percent_of_the_mean_size": 0.3, "mean_absolute_difference_in_changes_between_members_as_percent_of_their_mean_size": 11.5}, "CCSD(T) against ωB97M-V": {"on_each_member's_sign": {"agree": 3, "disagree": 0}, "on_each_pair's_order": {"agree": 3, "disagree": 0}, "mean_difference": 0.05, "mean_absolute_difference_as_percent_of_the_mean_size": 0.5, "mean_absolute_difference_in_changes_between_members_as_percent_of_their_mean_size": 20.5}}}, {"quantity": "the threshold at 0 K of dissociative attachment, with the electron on what remains, in eV", "methods_and_checks": ["A threshold is the least energy that an electron has to bring for the parts at rest, with no barrier or resonance calculated, and a negative one means that the step gives out energy. Single points in PySCF, in a triple-zeta basis with diffuse functions (quadruple zeta for CCSD(T)), on ωB97X-D3(BJ) structures, with a shared spin–orbit shift and, unless the value is vertical, zero-point energy. A member may never have been made. Each ion has the lowest form that any start reached. Other isomers weren't searched for, and may lie lower. Thresholds of attachment aren't checked against measurements."], "members": [{"member": "e⁻ + TaH2F3 → TaH2F2⁻ + F", "note": "The triplet of TaH2F2⁻ lies too close to its singlet to be sure of its spin.", "ωB97M-V": 5.02, "PBE0-D3(BJ)": 5.08, "r²SCAN-D4": 5.34, "B2GP-PLYP-D3(BJ)": 5.11, "CCSD(T)": 4.97}, {"member": "e⁻ + MoH2F3 → MoH2F2⁻ + F", "note": "The doublet of MoH2F2⁻ lies too close to its quartet to be sure of its spin.", "ωB97M-V": 2.9, "PBE0-D3(BJ)": 2.93, "r²SCAN-D4": 3.21, "B2GP-PLYP-D3(BJ)": 2.98, "CCSD(T)": 2.93}, {"member": "e⁻ + WH2F3 → WH2F2⁻ + F", "note": "The doublet of WH2F2⁻ lies too close to its quartet to be sure of its spin.", "ωB97M-V": 3.78, "PBE0-D3(BJ)": 3.76, "r²SCAN-D4": 4.06, "B2GP-PLYP-D3(BJ)": 3.89, "CCSD(T)": 3.75}], "agreement": {"margin": 0.05, "all methods": {"on_each_member's_sign": {"agree": 3, "disagree": 0}, "on_each_pair's_order": {"agree": 3, "disagree": 0}}, "PBE0-D3(BJ) against ωB97M-V": {"on_each_member's_sign": {"agree": 3, "disagree": 0}, "on_each_pair's_order": {"agree": 3, "disagree": 0}, "mean_difference": 0.0233, "mean_absolute_difference_as_percent_of_the_mean_size": 0.9, "mean_absolute_difference_in_changes_between_members_as_percent_of_their_mean_size": 3.8}, "r²SCAN-D4 against ωB97M-V": {"on_each_member's_sign": {"agree": 3, "disagree": 0}, "on_each_pair's_order": {"agree": 3, "disagree": 0}, "mean_difference": 0.303, "mean_absolute_difference_as_percent_of_the_mean_size": 7.8, "mean_absolute_difference_in_changes_between_members_as_percent_of_their_mean_size": 1.9}, "B2GP-PLYP-D3(BJ) against ωB97M-V": {"on_each_member's_sign": {"agree": 3, "disagree": 0}, "on_each_pair's_order": {"agree": 3, "disagree": 0}, "mean_difference": 0.0933, "mean_absolute_difference_as_percent_of_the_mean_size": 2.4, "mean_absolute_difference_in_changes_between_members_as_percent_of_their_mean_size": 1.4}, "CCSD(T) against ωB97M-V": {"on_each_member's_sign": {"agree": 3, "disagree": 0}, "on_each_pair's_order": {"agree": 3, "disagree": 0}, "mean_difference": -0.0167, "mean_absolute_difference_as_percent_of_the_mean_size": 0.9, "mean_absolute_difference_in_changes_between_members_as_percent_of_their_mean_size": 3.8}}}]}